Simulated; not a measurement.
{"formula": "NaLi2PdF8", "space_group": "P2/m", "property": "effective masses", "method": {"name": "r²SCAN without spin–orbit coupling or phonons, as the bare bands' conductivity masses, averaged over each edge's carriers at 300 K", "program": "The DFT code and BoltzTraP2 26.3.1"}, "notes": ["A carrier's mass is the harmonic mean over directions.", "The distance to the next band is the least at one k-point, among the states within 0.1 eV of the edge.", "A density-of-states mass is that of one band with both spins which would hold as many carriers.", "The moments are held in their order, which a real crystal may have lost at 300 K. Another order, even of nearly the same energy, can halve or double a heavy mass.", "Values are capped at 50 mₑ. A heavier mass is only rough, and the interpolation's noise can make it far too light.", "Coordinates of k are in the reciprocal axes of the conventional cell.", "The remaining notes are on the crystal's structure and ground state.", "Where the moments lie on non-metals, the gap in r²SCAN can be far narrower than a hybrid functional's.", "r²SCAN can choose the wrong magnetic order, or give one to a crystal that really has none."], "caution": "Some of these results are doubtful; see the notes after them.", "values": {"electron_mass_mₑ": 10, "electron_masses_by_direction_mₑ": {"at 21° from the normal to the bc plane": 4.1, "at 21° from c": 22, "along b": "over 50"}, "electron_density_of_states_mass_mₑ": 8.2, "effective_density_of_conduction_states_at_300_K_per_cm3": 5.9e+20, "conduction_bottom_at": "zone-boundary point k = (0.5, 0.5, 0)", "distance_to_the_next_conduction_band_of_its_spin_eV": 1.18, "distance_to_the_conduction_bottom_of_the_other_spin_eV": 1.27, "hole_mass_mₑ": 6.2, "hole_masses_by_direction_mₑ": {"at 2° from a": 3.7, "at 2° from the normal to the ab plane": 4.7, "along b": "over 50"}, "hole_density_of_states_mass_mₑ": 8.2, "effective_density_of_valence_states_at_300_K_per_cm3": 5.9e+20, "valence_top_at": "zone-boundary point k = (0.5, 0.5, −0.5)", "distance_to_the_next_valence_band_of_its_spin_eV": 0.29, "distance_to_the_valence_top_of_the_other_spin_eV": 0.0}, "structure": {"cell": {"a": 4.561, "b": 6.55, "c": 4.68, "beta": 90.46}, "sites": [["Na", "1a", 0, 0, 0], ["Li", "2l", 0.5, 0.2707, 0.5], ["Pd", "1b", 0, 0.5, 0], ["F", "2m", 0.3239, 0, 0.3841], ["F", "2n", 0.2739, 0.5, 0.3129], ["F", "4o", 0.2158, 0.2839, 0.8223]], "relaxed_in": "r²SCAN", "starting_structure": "a calculated one from the Alexandria database"}, "ground_state": {"method": "r²SCAN", "program": "dft", "energy_above_hull_meV_per_atom": 43, "magnetic_order": "ferromagnetic", "kind_of_order_is_decided_in_this_method": false}, "notes_on_the_results": {"notes": ["Electrons, whose edge lies at the zone-boundary point k = (0.5, 0.5, 0): 4.06 mₑ at 21° from the normal to the bc plane, 21.6 at 21° from c and 3400 along b, with a harmonic mean of 10.2. Their density-of-states mass, that of one band with both spins which would hold as many carriers as all their valleys do, is 8.18 mₑ. At the edge's own wavevector, the next band of its spin lies 1.46 eV higher. Among the states within 0.1 eV of the edge, that vertical distance falls to about 1.18 eV. The other spin's edge lies about 1.27 eV higher.", "Holes, whose edge lies at the zone-boundary point k = (0.5, 0.5, −0.5): 3.69 mₑ at 2° from a, 4.69 at 2° from the normal to the ab plane and over 910 along b, with a harmonic mean of 6.18. Their density-of-states mass, that of one band with both spins which would hold as many carriers as all their valleys do, is 8.17 mₑ. At the edge's own wavevector, the next band of its spin lies 0.42 eV lower. Among the states within 0.1 eV of the edge, that vertical distance falls to about 0.29 eV. The other spin's edge lies at about the same level.", "HSE06 puts the conduction bottom at zone-boundary point k = (0.5, 0, 0), so the electrons' masses may differ from these.", "The gap of these bands, 1.18 eV, is well under HSE06's, 3.31, so their edges may be other states than the real ones, or have other shapes.", "The remaining notes are on the crystal's structure and ground state.", "The magnetic order is undecided, since the lowest states are too close to rank with confidence."], "on_the_method": {"known_error": "We have no test on magnets or on bands as narrow as its electrons' and holes', whose masses depend strongly on the functional, and whose real carriers often hop as small polarons."}}, "run_times": {"this_property": ["r²SCAN single point with band energies, 4 runs (12 atoms, 256 k-points, spin-polarised): from 17 s (bands at 320 k-points) to 31 s (bands at 123 k-points) on 16 vCPUs (Intel Xeon), summing to 91 s.", "BoltzTraP2, band interpolation and Boltzmann transport (12 atoms, 7 bands, 378 irreducible k-points): 6 s on 4 vCPUs (Intel Xeon).", "Together these used 25 vCPU-minutes."]}}